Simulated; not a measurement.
{"formula": "Ba2Sr3Si4", "space_group": "P2_1/c", "property": "magnetic moments under pressure", "method": {"name": "r²SCAN, from cells of slightly less and more volume with the shape and atoms relaxed, at 0 K", "program": "dft", "known_error": "In our tests of r²SCAN on three strongly magnetic metals, the net moment's fall with pressure was within 12% of the measured one in two of them, but three times too small in YFe₂, and in 29 crystals whose d ln m/d ln V was 1 or more, another meta-GGA found no magnetic order in half, and typically differed by a factor of two in the rest."}, "caution": "The crystal's structure or ground state is in some doubt; see the notes after the results.", "values": {"log_moment_slope_with_log_volume": -0.24, "hydrostatic_bulk_modulus_GPa": 33.6}, "structure": {"cell": {"a": 8.716, "b": 8.439, "c": 8.197, "beta": 103.44}, "sites": [["Ba", "4e", 0.2985, 0.1779, 0.4018], ["Sr", "2a", 0, 0, 0], ["Sr", "4e", 0.2601, 0.6805, 0.2439], ["Si", "4e", 0.0022, 0.6017, 0.8981], ["Si", "4e", 0.4264, 0.5261, 0.6002]], "relaxed_in": "r²SCAN", "starting_structure": "a calculated one from the Alexandria database"}, "ground_state": {"method": "r²SCAN", "program": "dft", "energy_above_hull_meV_per_atom": 27, "magnetic_order": "ferromagnetic", "kind_of_order_is_decided_in_this_method": false}, "notes_on_the_results": {"notes": ["With 2% less and more volume (steps of 0.02 in ln V), and the shape and atoms relaxed, in the same magnetic order, the pressure changes by +0.70 and −0.65 GPa, which is a bulk modulus of 33.6 GPa. Each 1% of volume changes a by 0.24%, b by 0.27% and c by 0.46%, and the angles too.", "The integral of the spin density's size, which is 0.21 μB per atom, changes by +0.34% when squeezed and by −0.64% when stretched, so d ln m/d ln V is −0.24. The net moment changes by +0.007 and −0.012 μB per formula unit.", "The remaining notes are on the crystal's structure and ground state.", "DFT often gives a metal weak moments that the real one lacks, so this one's may not be real."]}, "run_times": {"this_property": ["r²SCAN relaxation in a fixed cell, 9 runs (18 atoms, 150 k-points, spin-polarised): from 58 s (2 steps) to 2.4 min (4 steps) on 16 vCPUs, summing to 15 min."]}}